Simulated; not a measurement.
{"formula": "C2H10Li2N2O8S2", "space_group": "C2/c", "property": "refractive index and optical absorption", "method": {"name": "r²SCAN+rVV10 by independent particles, moved to HSE06's gap, without excitons, local fields, phonons or spin–orbit coupling", "program": "dft", "known_error": "In our tests on 54 crystals with direct gaps over 1.2 eV, it missed the refractive index measured below the gap by 3% on average, while Abbe numbers were about a quarter too high, and absorption near the edge was often only half the measured."}, "notes": ["Local fields would lower the index and the absorption most for light polarised perpendicular to its layers. In our tests on four layered semiconductors, that index less the one within the layers was 0.2 to 0.6 too high, so a large birefringence may be half the real one, and a small one many times too small or of the wrong sign.", "The onsets share the error of HSE06's gap. In our tests on 19 crystals other than halides to which it gave over 6 eV, HSE06 missed the measured gap, mostly an edge of absorption, by 0.65 eV on average, and was usually too narrow.", "The remaining notes are on the crystal's structure and ground state.", "The gap in r²SCAN+rVV10 is typically 20 to 30% too narrow, by our tests."], "values": {"refractive_index_at_long_wavelengths": 1.57, "electronic_permittivity": 2.46, "refractive_index_at_589_nm": 1.58, "birefringence_at_long_wavelengths": 0.008, "birefringence_at_589_nm": 0.008, "abbe_number": 88, "onset_of_direct_absorption_at_1_per_μm_eV": 8.37, "onset_above_band_gap_eV": 0.56, "onset_of_direct_absorption_at_10_per_μm_eV": 9.53, "direct_absorption_at_589_nm_per_μm": 0, "efficiency_of_an_ideal_solar_cell_0.5_μm_thick_by_direct_absorption_percent": 0.0}, "structure": {"cell": {"a": 18.25, "b": 4.819, "c": 10.123, "beta": 99.85}, "sites": [["Li", "8f", 0.2469, 0.0544, 0.1494], ["C", "8f", 0.0127, 0.4904, 0.0753], ["O", "8f", 0.0883, 0.0312, 0.7872], ["O", "8f", 0.1592, 0.0262, 0.0133], ["O", "8f", 0.1639, 0.3658, 0.3674], ["O", "8f", 0.2234, 0.0637, 0.8225], ["N", "8f", 0.0948, 0.4855, 0.6068], ["H", "8f", -0.0024, 0.2912, 0.1148], ["H", "8f", 0.0111, 0.3424, 0.8726], ["H", "8f", 0.113, 0.2926, 0.5827], ["H", "8f", 0.1134, 0.4844, 0.2083], ["H", "8f", 0.1198, 0.3655, 0.0561], ["S", "8f", 0.1574, 0.0576, 0.3705]], "relaxed_in": "r²SCAN+rVV10", "starting_structure": "a measured one from the Crystallography Open Database"}, "ground_state": {"method": "r²SCAN+rVV10", "program": "dft", "energy_above_hull_meV_per_atom": 52, "magnetic_order": "none"}, "notes_on_the_results": {"notes": ["Every transition is moved up by 1.35 eV, which makes the least direct gap 7.88 eV, as in HSE06. The band gap in HSE06 is 7.81 eV, and without phonons nothing is absorbed between the two.", "The transition across r²SCAN+rVV10's least direct gap, at Γ, is forbidden or nearly so: its Kane energy 2|p|²/m is under 0.01 eV. The first transition at that point whose mean Kane energy is 1 eV or more lies 1.56 eV higher.", "Direct absorption that is under 1 per μm, but can still matter in a thick piece, begins at the least direct gap of 7.88 eV.", "Some polarisation reaches 1 per μm at 8.23 eV, and at 8.56 eV all of them do, a spread of 0.34 eV. The first polarisation lies at 35° from c and the last along b, 90° apart.", "Up to 15 eV, the mean ε₂, smoothed, has peaks of 3.0 at 11.2 eV and 3.2 at 13.9 eV."]}, "run_times": {"this_property": ["HSE06 single point with band energies (52 atoms, 15 k-points, bands at 5 k-points): 28 s on 16 vCPUs (AMD EPYC).", "r²SCAN+rVV10 single point with independent-particle optics, 2 runs (52 atoms, 48 k-points): 25 s (1 k-point for the optics, 91 empty bands) and 6.4 min (128 empty bands) on 16 vCPUs (AMD EPYC).", "Together these used 2.0 vCPU-hours."]}}